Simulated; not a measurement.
{"formula": "La2Ni2Ge3", "space_group": "Cmcm", "property": "optical response and colour of a metal", "method": {"name": "r²SCAN", "program": "dft", "known_error": "In our tests on 21 metals, its reflectance near 633 nm missed the measured one by 4 percentage points in the median, but by 19 to 28 in copper, TiN and AuAl₂, and in an earlier test by 38 in VN."}, "notes": ["The spectrum is that of independent particles, without local fields or spin–orbit coupling. The free electrons' damping isn't calculated, but taken as 0.1 eV. The transitions between bands are smeared by 0.1 eV, and their lifetimes, which would smooth peaks and dips, are left out.", "A reflectance is a flat surface's at normal incidence, and the colour is that of its mirror reflection in daylight. They and ε are means over polarisations. The film is free-standing and has that mean ε, and the sunlight is AM1.5G. The sphere is far smaller than the wavelength, and a value for a range is a mean over photon energy.", "r²SCAN misplaces the f levels of La, so the transitions from or to them are unreliable.", "The lowest plasmon is taken as the first energy at which ε₁ rises through zero with an ε₂ under 2, or under 5 if that zero is sharp. The strongest peak of energy loss can lie far higher. Over 8 eV ε₁ often grazes zero, so the plasmon can be many eV wide, and another zero could have counted. Its energy hasn't been tested against measurement."], "values": {"unscreened_plasma_energy_of_free_electrons_eV": 2.05, "least_unscreened_plasma_energy_over_polarisations_eV": 1.65, "polarisation_of_plasmon_and_onset": "along a", "lowest_plasmon_eV": 14.79, "interband_onset_eV": null, "reflectance_percent": {"450 nm": 47, "550 nm": 47, "633 nm": 50, "650 nm": 50}, "permittivity_at_633_nm": {"ε1": 4.5, "ε2": 20}, "interband_ε2": {"0.5 eV": 40, "0.75 eV": 33, "1 eV": 30, "1.25 eV": 21, "1.5 eV": 20, "2 eV": 20, "3 eV": 14, "5 eV": 11}, "colour_CIELAB": {"L*": 75, "a*": 1, "b*": 1, "C*": 2}, "sunlight_absorbed_by_an_opaque_piece_percent": 49, "daylight_through_a_10_nm_film_percent": 25, "width_of_hyperbolic_range_eV": 0.0, "absorption_of_a_small_sphere_in_water_um2_per_um3": {"400 to 700 nm": 14, "700 to 1350 nm": 5.2}, "mean_interband_ε2_from_800_to_2500_nm": 28}, "structure": {"cell": {"a": 4.366, "b": 18.402, "c": 6.858}, "sites": [["La", "4c", 0, 0.0529, 0.25], ["La", "4c", 0, 0.8387, 0.25], ["Ni", "8f", 0, 0.3008, 0.5556], ["Ge", "4c", 0, 0.2224, 0.25], ["Ge", "8f", 0, 0.4346, 0.0644]], "relaxed_in": "r²SCAN", "starting_structure": "a calculated one from the Alexandria database"}, "ground_state": {"method": "r²SCAN", "program": "dft", "energy_above_hull_meV_per_atom": 114, "magnetic_order": "none"}, "notes_on_the_results": {"notes": ["The free electrons' plasma energy is 2.05 eV (2.3 along a, 1.6 along b and 2.2 along c). The plasmon is given for light polarised along a, where the crystal conducts best. That polarisation's ε₁ first rises through zero at 0.77 eV, but with an ε₂ of 34 that is too damped to count as a plasmon. The lowest zero that is sharp, or has little loss, is the plasmon at 14.79 eV.", "For light polarised along a, the ε₂ of the transitions between bands is already over 1 at 0.3 eV, the lowest energy that is looked at, so no onset is given. A clear window, in which it stays under 1 just above the plasmon, is looked for only where the plasmon lies under 5 eV.", "At 633 nm, by axis, ε is 1.1 + 14i along a, 6.5 + 31i along b and 5.8 + 16i along c. Depending on the polarisation, it reflects 47% along a, 58% along b and 46% along c, a contrast of 12 points.", "The absorption of a small sphere of it in water has no strong, clear peak between 0.5 and 5 eV, but rises to 47 μm² per μm³ by 5 eV. The sphere's plasmon needs ε₁ near −3.5 and a small ε₂.", "From 2.36 eV to 3.26 eV, ε₁ is negative for one polarisation and positive for another, and that is the widest of several such stretches. But to count as hyperbolic it has to be larger in size than ε₂ in both, and no such range is 0.05 eV wide. Within that stretch it comes nearest at 3.08 eV, where ε is 3.0 + 14i along a, −1.8 + 13i along b and 3.7 + 15i along c."]}, "run_times": {"this_property": ["r²SCAN single point with independent-particle optics (14 atoms, 240 k-points, 120-point k-mesh for the optics, 249 bands, k·p interpolation between the k-points): 4.5 min on 4 vCPUs (Intel Xeon)."]}}